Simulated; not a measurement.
{"formula": "TlSc(SO4)2", "space_group": "P-3m1", "property": "band gap", "method": {"name": "HSE06, without phonons or spin–orbit coupling, but for the values that name the coupling", "program": "dft"}, "notes": ["The change that spin–orbit coupling makes to the gap is from HSE06 made self-consistent with it."], "structure": {"cell": {"a": 5.263, "c": 7.964}, "sites": [["Tl", "1a", 0, 0, 0], ["Sc", "1b", 0, 0, 0.5], ["S", "2d", "1/3", "2/3", 0.2775], ["O", "2d", "1/3", "2/3", 0.0957], ["O", "6i", 0.1811, 0.8189, 0.3431]], "relaxed_in": "r²SCAN", "starting_structure": "a calculated one from the Materials Cloud three-dimensional crystals database, as copied in the data set Massive Atomic Diversity"}, "values": {"band_gap_eV": 6.17, "gap_type": "indirect, but nearly direct", "valence_top_at": "M", "conduction_bottom_at": "A", "least_direct_gap_eV": 6.19, "least_direct_gap_at": "A", "band_gap_with_spin_orbit_eV": 6.12, "least_direct_gap_with_spin_orbit_eV": 6.14}, "ground_state": {"method": "r²SCAN", "program": "dft", "energy_above_hull_meV_per_atom": 9, "band_gap_eV": 4.75, "band_gap_with_spin_orbit_eV": 4.73, "magnetic_order": "none"}, "notes_on_the_results": {"notes": ["The remaining notes are on the crystal's structure and ground state.", "The crystal lies 9 meV per atom above another structure of this formula, one built by analogy with a form of TlScSe₂O₈, in space group C2/m."], "on_the_method": {"known_error": "In our tests on 19 crystals other than halides to which it gave over 6 eV, HSE06 missed the measured gap, mostly an edge of absorption, by 0.65 eV on average, and was usually too narrow."}}, "run_times": {"this_property": ["HSE06 single point with band energies, 2 runs (12 atoms, 36 k-points): 13 s (bands at 1 k-point) and 14 s (bands at 3 k-points) on 16 vCPUs (AMD EPYC).", "HSE06+SOC single point with band energies (12 atoms, 36 k-points, bands at 1 k-point): 69 s on 16 vCPUs (AMD EPYC).", "Together these used 26 vCPU-minutes."]}}